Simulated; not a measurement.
{"fragment": "RuH2", "formula": "RuH2", "face": "RuAl(110)", "about": "Part of a network of reactions for the thermal atomic layer deposition of RuAl on itself. The slab was cut from the crystal at rev-vdW-DF2's lattice (a = 2.993 Å), and is 6.3 Å thick, with its lowest 50% of atoms held and Al and Ru outermost. In rev-vdW-DF2 its surface energy is 42% above that of the lowest face that was tried, (100), at chemical potentials midway between those of the film's equilibria with its two neighbouring solids. In rev-vdW-DF2's tests of this slab with Cl, CO and an adatom, a finer k-mesh than the energies' moved an energy of adsorption by up to 0.007 eV (0.4%), a wider cell (where the site was the same) by 0.01 eV (0.6%), and more held layers by 0.05 eV (2.7%), where the percentages are of those energies' mean size. The clean slab has no moment in rev-vdW-DF2, but r²SCAN+rVV10 has a magnetic state that is 1 meV an atom lower, which isn't used.", "method": "Plane-wave PAW DFT. rev-vdW-DF2 made the structures and vibrations, from starts that learned potentials proposed, and r²SCAN+rVV10, optB88-vdW and RPBE are single points on those structures. optB88-vdW is close kin to rev-vdW-DF2, so their agreement shows little, and RPBE has no dispersion, so it binds large fragments too weakly. A star marks what is adsorbed. Each fragment is alone in its cell on a clean face, where a film that grows is crowded and rough. Energies are electronic, with no zero-point energy unless they say so. The slab is Al32Ru32, with its lowest 32 atoms held, in a cell of 1.01 nm² by 22.5 Å, with a dipole correction. Its k-mesh is 2×2 shifted for structures and 3×3 for energies, which are extrapolated from a Gaussian smearing of 0.2 eV. Each energy had a search for lower electronic states. rev-vdW-DF2's also tested for a magnet, and the other methods have spin only where it found one. Free molecules and solids were relaxed in rev-vdW-DF2 too, in cells and meshes of their own, and each method has one cutoff for them and the slab. Atoms count as bonded within 1.22 times the sum of their covalent radii plus 0.1 Å, and hollows of different stacking aren't told apart. Wavenumbers are with the slab held still, so by the reduced mass the stretch of a bond to one of its atoms is too low, by up to about half where that atom is much the lighter.", "search": "The learned potential PET-MAD relaxed 32 starts, which were made by docking it at random sites. It then tried 16 changes to the lowest. Another learned potential relaxed 96 more starts. DFT relaxed 5 of the proposed structures.", "known_errors": ["Against 9 binding energies of H, O and small molecules on Ru, Rh and Ir, derived from measurements, the mean absolute error was 0.33 eV (29% of the mean size) in rev-vdW-DF2, 0.49 (43%) in r²SCAN+rVV10, 0.33 (29%) in optB88-vdW and 0.29 (25%) in RPBE. In rev-vdW-DF2, all of them were too strong. RPBE's error is mostly that of NH₃ and two alkanes, which it binds too weakly or not at all. In rev-vdW-DF2, 7 differences between them of over 0.2 eV (0.61 on average) were 25% off, and 100% had the right sign. So rev-vdW-DF2 missed our pass mark (0.2 eV and 25%, with differences under 50% off and 85% right in sign). Trends between faces are barely tested. No measured case had a halogen, a precursor or a large ligand, or was on Mo or a compound.", "In all 26 whole reactions that were checked against tabulated enthalpies (of metal halides, carbonyls and RuO₄), all four methods put the way from the gaseous precursor to the film too far uphill, by a mean 1.6 to 1.9 eV a molecule (47% to 57% of the mean size). Their spread doesn't show this error, and how it's shared among the steps is unknown.", "A random 75 early fragments were searched again, about three times as hard and from another seed. In rev-vdW-DF2 that found a state over 0.1 eV lower (3% of a mean formation energy) in 6 of them, by at most 0.8 eV. The larger ones among them had had about 50 to 65 starts on PET-MAD, where later ones have 112."], "first_starts_that_became_something_else_on_PET-MAD": {"RuH* + H*": 15}, "formation_energy_eV": {"reaction": "Ru(solid) + H2(g) → RuH2*", "rev-vdW-DF2": 0.82, "r²SCAN+rVV10": 0.75, "optB88-vdW": 0.83, "RPBE": 0.95, "range": "0.20 eV, 24% of their mean size (0.08 eV without RPBE)", "signs": "agree"}, "in_rev-vdW-DF2": {"bonded": "Ru to 2 Al and 2 Ru; H to 1 Ru (×2)", "bonds_to_the_slab_Å": {"Ru1–Ru(s)": [2.41, 2.41], "Ru1–Al(s)": [2.57, 2.58], "H2–Ru(s)": [1.78], "H3–Ru(s)": [1.78]}, "own_bonds_Å": {"Ru1–H2": 1.85, "Ru1–H3": 1.85}, "bader_charge_e": -1.09, "bader_charges_e": {"Ru1": -0.58, "H2": -0.26, "H3": -0.26}, "work_function_eV": {"clean": 4.91, "with_it": 4.89}, "d_band_centre_of_the_bonded_atoms_when_clean_eV": -0.83, "moment_of_the_cell_μB": 0.63, "largest_move_of_a_slab_atom_Å": 0.3, "wavenumbers_cm-1": "89 139 168 257 390 831 864 1383 1423", "poses_and_their_eV_above_it_on_the_structures_mesh": [["Ru to 2 Al and 2 Ru; H to 1 Ru (×2)", 0.0], ["Ru to 2 Al and 2 Ru; H to 1 Ru (×2)", 0.06], ["Ru to 2 Al and 2 Ru", 0.2], ["Ru to 2 Al and 2 Ru; H to 1 Ru", 0.32]], "structure_Å": "Ru1 0.00 0.00 1.61; H2 1.07 1.50 1.78; H3 -1.07 -1.50 1.78; Al(s) -1.69 1.20 0.09; Al(s) 1.69 -1.20 0.09; Ru(s) 1.04 1.47 0.00; Ru(s) -1.04 -1.47 0.00"}, "doubts": ["Some of these results are doubtful; see the notes after them."], "notes_on_the_results": {"doubts": ["It has a moment, but r²SCAN+rVV10 would make the whole slab a magnet. So that method ran without spin, and its energy includes rev-vdW-DF2's change with spin, of -0.00 eV.", "In DFT 1 of its 5 starts didn't stay whole, and the lowest of those became RuH* + H*, so this minimum may be a high and short-lived one, whose energy is no guide to how strongly the face binds it."]}, "run_times": ["a search for a fragment's poses with the learned potential PET-MAD (67 atoms): 134 s on 16 vCPUs (Intel Xeon).", "relaxations with a learned potential, and not DFT (67 atoms): 16 s on one shared H100.", "rev-vdW-DF2 relaxation of a slab, 6 runs (64 to 67 atoms): 22 to 215 s each on 16 vCPUs (AMD EPYC, Intel Xeon).", "rev-vdW-DF2 single point on a slab, with a search for lower electronic states, 4 runs (64 to 67 atoms): 28 to 566 s each on 16 vCPUs (AMD EPYC, Intel Xeon).", "r²SCAN+rVV10 single point on a slab, with a search for lower electronic states, 2 runs (64 to 67 atoms): 60 to 85 s each on 16 vCPUs (AMD EPYC).", "optB88-vdW single point on a slab, with a search for lower electronic states, 2 runs (64 to 67 atoms): 61 to 228 s each on 16 vCPUs (AMD EPYC, Intel Xeon).", "RPBE single point on a slab, with a search for lower electronic states, 2 runs (64 to 67 atoms): 22 to 340 s each on 16 vCPUs (Intel Xeon).", "rev-vdW-DF2 force constants of an adsorbate by finite differences in the DFT code (67 atoms): 294 s on 16 vCPUs (AMD EPYC)."]}